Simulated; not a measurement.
{"series": "on bare Nb(110): TiL₄ dissociates at its bond to L", "what_changes": "the ligand L", "about": "These values are gathered from the members' own records, and the series may have further members that aren't given here. A pair of members is compared in the methods that have both. The methods disagree on it if two put it in opposite orders, each by more than any stated margin, and it's otherwise too close to tell if one is within that margin. Signs are counted likewise. A percentage is null where the mean size is within the margin. Agreement between methods doesn't show that they're right.", "quantities": [{"quantity": "the barrier from the lowest earlier minimum on the surface to the saddle, in eV", "methods_and_checks": ["Plane-wave PAW DFT on slabs in the DFT code, with no zero-point terms. A learned potential proposed the structures, r²SCAN+rVV10 converged them, and any other method is a single point on those. This sort of step missed our check against measurements. Against 10 barriers from the gas to the dissociation of H₂, CH₄ and NH₃ on elemental metals, derived from experiments, r²SCAN+rVV10 was off by 0.34 eV on average (55% of their mean size), and too low in 9. Of 24 differences over 0.3 eV between those cases, r²SCAN+rVV10 had the right sign in 24, and was off by 0.26 eV (35%) on average. Most of the references are for a rigid face, where ours relaxes. That of H₂ on Ru is on the way in from the gas, where ours is a later saddle. No precursor was checked. RPBE has no dispersion term, so can put a state that dispersion binds, as it does a large adsorbed molecule, far too high. The methods' agreement is therefore also counted without it."], "members": [{"member": "Cl", "note": "Its own record lists a doubt. DFT also found a path with no barrier, whose end or products lie higher.", "r²SCAN+rVV10": 0.22, "rev-vdW-DF2": 0.21, "RPBE": 0.17}, {"member": "NMe₂", "note": "Its own record lists a doubt. The program warned of one of its states in rev-vdW-DF2 and RPBE.", "r²SCAN+rVV10": 0.44, "rev-vdW-DF2": 0.46, "RPBE": 0.48}], "agreement": {"margin": 0.03, "all methods but RPBE": {"on_each_member's_sign": {"agree": 2, "disagree": 0}, "on_each_pair's_order": {"agree": 1, "disagree": 0}}, "all methods": {"on_each_member's_sign": {"agree": 2, "disagree": 0}, "on_each_pair's_order": {"agree": 1, "disagree": 0}}, "rev-vdW-DF2 against r²SCAN+rVV10": {"on_each_member's_sign": {"agree": 2, "disagree": 0}, "on_each_pair's_order": {"agree": 1, "disagree": 0}, "mean_difference": 0.005, "mean_absolute_difference_as_percent_of_the_mean_size": 4.5, "mean_absolute_difference_in_changes_between_members_as_percent_of_their_mean_size": 13.6}, "RPBE against r²SCAN+rVV10": {"on_each_member's_sign": {"agree": 2, "disagree": 0}, "on_each_pair's_order": {"agree": 1, "disagree": 0}, "mean_difference": -0.005, "mean_absolute_difference_as_percent_of_the_mean_size": 13.6, "mean_absolute_difference_in_changes_between_members_as_percent_of_their_mean_size": 40.9}}}, {"quantity": "the largest rise on the whole way from the reactants to the products, any desorption included, in eV", "methods_and_checks": ["Plane-wave PAW DFT on slabs in the DFT code, with no zero-point terms. A learned potential proposed the structures, r²SCAN+rVV10 converged them, and any other method is a single point on those. This sort of step missed our check against measurements. Against 10 barriers from the gas to the dissociation of H₂, CH₄ and NH₃ on elemental metals, derived from experiments, r²SCAN+rVV10 was off by 0.34 eV on average (55% of their mean size), and too low in 9. Of 24 differences over 0.3 eV between those cases, r²SCAN+rVV10 had the right sign in 24, and was off by 0.26 eV (35%) on average. Most of the references are for a rigid face, where ours relaxes. That of H₂ on Ru is on the way in from the gas, where ours is a later saddle. No precursor was checked. RPBE has no dispersion term, so can put a state that dispersion binds, as it does a large adsorbed molecule, far too high. The methods' agreement is therefore also counted without it."], "members": [{"member": "Cl", "note": "Its own record lists a doubt. DFT also found a path with no barrier, whose end or products lie higher.", "r²SCAN+rVV10": 0.22, "rev-vdW-DF2": 0.21, "RPBE": 0.17}, {"member": "NMe₂", "note": "Its own record lists a doubt. The program warned of one of its states in rev-vdW-DF2 and RPBE.", "r²SCAN+rVV10": 0.44, "rev-vdW-DF2": 0.46, "RPBE": 0.76}], "agreement": {"margin": 0.03, "all methods but RPBE": {"on_each_member's_sign": {"agree": 2, "disagree": 0}, "on_each_pair's_order": {"agree": 1, "disagree": 0}}, "all methods": {"on_each_member's_sign": {"agree": 2, "disagree": 0}, "on_each_pair's_order": {"agree": 1, "disagree": 0}}, "rev-vdW-DF2 against r²SCAN+rVV10": {"on_each_member's_sign": {"agree": 2, "disagree": 0}, "on_each_pair's_order": {"agree": 1, "disagree": 0}, "mean_difference": 0.005, "mean_absolute_difference_as_percent_of_the_mean_size": 4.5, "mean_absolute_difference_in_changes_between_members_as_percent_of_their_mean_size": 13.6}, "RPBE against r²SCAN+rVV10": {"on_each_member's_sign": {"agree": 2, "disagree": 0}, "on_each_pair's_order": {"agree": 1, "disagree": 0}, "mean_difference": 0.135, "mean_absolute_difference_as_percent_of_the_mean_size": 56.1, "mean_absolute_difference_in_changes_between_members_as_percent_of_their_mean_size": 168.2}}}, {"quantity": "the saddle's energy from the gas, in eV", "methods_and_checks": ["Plane-wave PAW DFT on slabs in the DFT code, with no zero-point terms. A learned potential proposed the structures, r²SCAN+rVV10 converged them, and any other method is a single point on those. This sort of step missed our check against measurements. Against 10 barriers from the gas to the dissociation of H₂, CH₄ and NH₃ on elemental metals, derived from experiments, r²SCAN+rVV10 was off by 0.34 eV on average (55% of their mean size), and too low in 9. Of 24 differences over 0.3 eV between those cases, r²SCAN+rVV10 had the right sign in 24, and was off by 0.26 eV (35%) on average. Most of the references are for a rigid face, where ours relaxes. That of H₂ on Ru is on the way in from the gas, where ours is a later saddle. No precursor was checked. RPBE has no dispersion term, so can put a state that dispersion binds, as it does a large adsorbed molecule, far too high. The methods' agreement is therefore also counted without it."], "members": [{"member": "Cl", "note": "Its own record lists a doubt. DFT also found a path with no barrier, whose end or products lie higher.", "r²SCAN+rVV10": -4.79, "rev-vdW-DF2": -4.1, "RPBE": -2.06}, {"member": "NMe₂", "note": "Its own record lists a doubt. The program warned of one of its states in rev-vdW-DF2 and RPBE.", "r²SCAN+rVV10": -2.6, "rev-vdW-DF2": -2.09, "RPBE": 0.76}], "agreement": {"margin": 0.03, "all methods but RPBE": {"on_each_member's_sign": {"agree": 2, "disagree": 0}, "on_each_pair's_order": {"agree": 1, "disagree": 0}}, "all methods": {"on_each_member's_sign": {"agree": 1, "disagree": 1}, "on_each_pair's_order": {"agree": 1, "disagree": 0}}, "rev-vdW-DF2 against r²SCAN+rVV10": {"on_each_member's_sign": {"agree": 2, "disagree": 0}, "on_each_pair's_order": {"agree": 1, "disagree": 0}, "mean_difference": 0.6, "mean_absolute_difference_as_percent_of_the_mean_size": 16.2, "mean_absolute_difference_in_changes_between_members_as_percent_of_their_mean_size": 8.2}, "RPBE against r²SCAN+rVV10": {"on_each_member's_sign": {"agree": 1, "disagree": 1}, "on_each_pair's_order": {"agree": 1, "disagree": 0}, "mean_difference": 3.04, "mean_absolute_difference_as_percent_of_the_mean_size": 82.4, "mean_absolute_difference_in_changes_between_members_as_percent_of_their_mean_size": 28.8}}}, {"quantity": "the adsorption energy, in eV", "methods_and_checks": ["Plane-wave PAW DFT on slabs in the DFT code, with no zero-point terms. A learned potential proposed the structures, r²SCAN+rVV10 converged them, and any other method is a single point on those. This sort of step missed our check against measurements. Against 10 barriers from the gas to the dissociation of H₂, CH₄ and NH₃ on elemental metals, derived from experiments, r²SCAN+rVV10 was off by 0.34 eV on average (55% of their mean size), and too low in 9. Of 24 differences over 0.3 eV between those cases, r²SCAN+rVV10 had the right sign in 24, and was off by 0.26 eV (35%) on average. Most of the references are for a rigid face, where ours relaxes. That of H₂ on Ru is on the way in from the gas, where ours is a later saddle. No precursor was checked. RPBE has no dispersion term, so can put a state that dispersion binds, as it does a large adsorbed molecule, far too high. The methods' agreement is therefore also counted without it."], "members": [{"member": "Cl", "note": "Its own record lists a doubt.", "r²SCAN+rVV10": -5.01, "rev-vdW-DF2": -4.32, "RPBE": -2.23}, {"member": "NMe₂", "note": "Its own record lists a doubt. The program warned of one of its states in rev-vdW-DF2 and RPBE.", "r²SCAN+rVV10": -3.04, "rev-vdW-DF2": -2.56, "RPBE": 0.27}], "agreement": {"margin": 0.03, "all methods but RPBE": {"on_each_member's_sign": {"agree": 2, "disagree": 0}, "on_each_pair's_order": {"agree": 1, "disagree": 0}}, "all methods": {"on_each_member's_sign": {"agree": 1, "disagree": 1}, "on_each_pair's_order": {"agree": 1, "disagree": 0}}, "rev-vdW-DF2 against r²SCAN+rVV10": {"on_each_member's_sign": {"agree": 2, "disagree": 0}, "on_each_pair's_order": {"agree": 1, "disagree": 0}, "mean_difference": 0.585, "mean_absolute_difference_as_percent_of_the_mean_size": 14.5, "mean_absolute_difference_in_changes_between_members_as_percent_of_their_mean_size": 10.7}, "RPBE against r²SCAN+rVV10": {"on_each_member's_sign": {"agree": 1, "disagree": 1}, "on_each_pair's_order": {"agree": 1, "disagree": 0}, "mean_difference": 3.04, "mean_absolute_difference_as_percent_of_the_mean_size": 75.7, "mean_absolute_difference_in_changes_between_members_as_percent_of_their_mean_size": 26.9}}}, {"quantity": "the reaction energy, in eV", "methods_and_checks": ["Plane-wave PAW DFT on slabs in the DFT code, with no zero-point terms. A learned potential proposed the structures, r²SCAN+rVV10 converged them, and any other method is a single point on those. This sort of step missed our check against measurements. Against 10 barriers from the gas to the dissociation of H₂, CH₄ and NH₃ on elemental metals, derived from experiments, r²SCAN+rVV10 was off by 0.34 eV on average (55% of their mean size), and too low in 9. Of 24 differences over 0.3 eV between those cases, r²SCAN+rVV10 had the right sign in 24, and was off by 0.26 eV (35%) on average. Most of the references are for a rigid face, where ours relaxes. That of H₂ on Ru is on the way in from the gas, where ours is a later saddle. No precursor was checked. RPBE has no dispersion term, so can put a state that dispersion binds, as it does a large adsorbed molecule, far too high. The methods' agreement is therefore also counted without it."], "members": [{"member": "Cl", "note": "Its own record lists a doubt.", "r²SCAN+rVV10": -4.86, "rev-vdW-DF2": -4.19, "RPBE": -2.25}, {"member": "NMe₂", "note": "Its own record lists a doubt.", "r²SCAN+rVV10": -3.37, "rev-vdW-DF2": -2.91, "RPBE": -0.21}], "agreement": {"margin": 0.03, "all methods but RPBE": {"on_each_member's_sign": {"agree": 2, "disagree": 0}, "on_each_pair's_order": {"agree": 1, "disagree": 0}}, "all methods": {"on_each_member's_sign": {"agree": 2, "disagree": 0}, "on_each_pair's_order": {"agree": 1, "disagree": 0}}, "rev-vdW-DF2 against r²SCAN+rVV10": {"on_each_member's_sign": {"agree": 2, "disagree": 0}, "on_each_pair's_order": {"agree": 1, "disagree": 0}, "mean_difference": 0.565, "mean_absolute_difference_as_percent_of_the_mean_size": 13.7, "mean_absolute_difference_in_changes_between_members_as_percent_of_their_mean_size": 14.1}, "RPBE against r²SCAN+rVV10": {"on_each_member's_sign": {"agree": 2, "disagree": 0}, "on_each_pair's_order": {"agree": 1, "disagree": 0}, "mean_difference": 2.89, "mean_absolute_difference_as_percent_of_the_mean_size": 70.1, "mean_absolute_difference_in_changes_between_members_as_percent_of_their_mean_size": 36.9}}}]}